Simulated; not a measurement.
{"formula": "Bi2ZnB2O7", "space_group": "Pba2", "property": "relaxed structure and ground state", "method": {"name": "B3LYP", "program": "dft", "in_general": "The crystal is relaxed with density functional theory in a plane-wave PAW code, using B3LYP, a hybrid functional that was fitted to molecules, with a fifth of exact exchange, with spin. DFT starts from a learned potential's guess (PET-MAD or PET-OMat) where that lies near the starting structure, and from the starting structure too where the guess goes far. A few collinear magnetic orders are tried wherever a moment survives, and the relaxation keeps the starting symmetry unless such an order lowers it. All this is at 0 K, for perfectly ordered crystals, without zero-point energy, spin–orbit coupling, a Hubbard U or long-range dispersion forces. Here r²SCAN relaxes each crystal first and searches its magnetic orders. B3LYP then relaxes it again on a coarser k-mesh, and its energy is corrected to the usual mesh by the change that r²SCAN shows between the two. In HSE06, where we tested it, that leaves an error of about 2 meV per atom in an insulator, and up to 20 in a metal. Where both functionals give a crystal no moments and a gap of over 0.15 eV, and r²SCAN shows that the coarser mesh displaces its structure, that is corrected in the same way.", "caveats": ["Spin–orbit coupling, which is left out, may narrow this gap. In our tests on 266 insulators with bismuth, pooled over methods from PBE and r²SCAN to hybrids and G₀W₀, it took 0.45 eV off the gap in the median, and up to 1.7."]}, "values": {"volume_Å3_per_atom": 12.63, "density_g_per_cm3": 6.76, "formation_energy_eV_per_atom": -1.914, "band_gap_eV": 4.19, "least_direct_gap_eV": 4.36, "magnetic_order": "none"}, "structure": {"cell": {"a": 10.965, "b": 11.179, "c": 4.947}, "sites": [["Bi", "4c", 0.019, 0.1909, 0], ["Bi", "4c", 0.1819, 0.5368, 0.0007], ["Zn", "4c", 0.2425, 0.2625, 0.5094], ["B", "4c", 0.0141, 0.6259, 0.4565], ["B", "4c", 0.115, 0.9804, 0.4931], ["O", "2a", 0, 0, 0.6132], ["O", "2b", 0, 0.5, 0.369], ["O", "4c", 0.0207, 0.642, 0.7491], ["O", "4c", 0.0867, 0.3009, 0.3309], ["O", "4c", 0.1292, 0.6712, 0.3157], ["O", "4c", 0.1361, 0.0249, 0.2428], ["O", "4c", 0.1949, 0.9161, 0.6411], ["O", "4c", 0.2009, 0.1771, 0.8421]], "relaxed_in": "B3LYP", "starting_structure": "a measured one from the Crystallography Open Database", "before_relaxation": {"space_group": "Pba2", "cell": {"a": 10.823, "b": 11.016, "c": 4.884}, "sites": [["Bi", "4c", 0.0155, 0.1881, 0], ["Bi", "4c", 0.1813, 0.5331, 0.002], ["Zn", "4c", 0.2403, 0.2593, 0.5101], ["B", "4c", 0.0143, 0.626, 0.4534], ["B", "4c", 0.1162, 0.9792, 0.4934], ["O", "2a", 0, 0, 0.6204], ["O", "2b", 0, 0.5, 0.3654], ["O", "4c", 0.0214, 0.6423, 0.7556], ["O", "4c", 0.0863, 0.3003, 0.3263], ["O", "4c", 0.1303, 0.672, 0.3135], ["O", "4c", 0.1362, 0.0229, 0.2442], ["O", "4c", 0.1957, 0.912, 0.6478], ["O", "4c", 0.1997, 0.1749, 0.8457]]}}, "measured": ["Measured at an unlisted temperature: a = 10.823 Å, b = 11.016 Å and c = 4.884 Å (Li et al., Crystal Growth & Design, 2009; COD 4509555). The relaxed volume is 4.1% larger. In the measured cell, the relaxed fractional coordinates put every atom within 0.06 Å of its measured place."], "notes_on_the_results": {"notes": ["Relaxed Bi₂ZnB₂O₇: space group Pba2, 48 atoms in the primitive cell, 12.63 Å³ per atom, 6.76 g/cm³", "Neighbours: Bi1 has 6 O at 2.15 to 2.87 Å [2 more O at 3.18 to 3.19 Å]. Bi2 has 6 O at 2.17 to 2.73 Å [2 more O at 3.24 to 3.27 Å]. Zn has 4 O (2 at 1.96, 1 at 1.97 and 1 at 1.98 Å) [ZnO₄ tetrahedron, angles 103 to 121°]. B1 has 4 O at 1.46 to 1.53 Å. B2 has 3 O (2 at 1.35 and 1 at 1.41 Å). O1 and O2 have 2 B at 1.41 to 1.48 Å (130 to 146° apart) and 2 Bi at 2.73 to 2.87 Å. O3 and O6 have 1 B at 1.35 to 1.46 Å and 2 Bi at 2.28 to 2.56 Å. O4 has 1 B at 1.51 Å, 1 Zn at 1.97 Å and 1 Bi at 2.18 Å. O5 has 1 B at 1.53 Å, 1 Zn at 1.98 Å (B–O–Zn 122°) and 2 Bi at 2.24 and 2.73 Å. O7 has 1 B at 1.35 Å, 1 Zn at 1.96 Å (B–O–Zn 121°) and 1 Bi at 2.61 Å. O8 has 1 Zn at 1.96 Å and 2 Bi at 2.15 and 2.17 Å. The shortest Bi–B distance is 3.07 Å, Bi–Zn 3.54 Å and Bi–Bi 3.70 Å.", "Formation energy: −1.914 eV per atom, from rhombohedral Bi (space group R-3m), hcp Zn (space group P6_3/mmc), α-rhombohedral B (space group R-3m) and O₂ molecules.", "Magnetism: no moments.", "r²SCAN had relaxed the crystal to 12.18 Å³ per atom.", "Band gap (B3LYP): 4.19 eV, indirect, from Γ to the zone-boundary point k = (0, 0, 0.5). The least direct gap is 4.36 eV, at the zone-boundary point k = (0, 0, 0.5). Spin–orbit coupling, which is left out, may narrow this gap. In our tests on 266 insulators with bismuth, pooled over methods from PBE and r²SCAN to hybrids and G₀W₀, it took 0.45 eV off the gap in the median, and up to 1.7. On this structure r²SCAN's gap is 2.99 eV, and its least direct gap is 3.13 eV. Here k is in the reciprocal axes of the conventional cell."]}, "run_times": {"this_calculation": ["The learned potential PET-MAD, first guess at the structure, which DFT may not use (48 atoms): 22 s on 4 vCPUs (AMD EPYC).", "r²SCAN single point, 3 runs (48 atoms): from 21 s to 36 s (both of those: 72 k-points) on 16 vCPUs, summing to 87 s.", "r²SCAN single point (48 atoms, 8 k-points): 18 s on 4 vCPUs (AMD EPYC).", "r²SCAN relaxation (48 atoms, 16 k-points, 6 steps): 63 s on 16 vCPUs (Intel Xeon).", "B3LYP relaxation (48 atoms, 8 k-points, 8 steps): 3.6 min on 16 vCPUs (Intel Xeon).", "r²SCAN single point with band energies, 3 runs (48 atoms, 16 k-points): from 14 s (bands at 16 k-points) to 45 s (bands at 51 k-points) on 16 vCPUs, summing to 81 s.", "B3LYP single point with band energies (48 atoms, 20 k-points, bands at 1 k-point): 89 s on 32 vCPUs (Intel Xeon).", "Together these used 2.8 vCPU-hours."]}}